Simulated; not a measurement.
{"formula": "Sr3H5F", "space_group": "Cmcm", "property": "refractive index and optical absorption", "method": {"name": "r²SCAN by independent particles, moved to HSE06's gap, without excitons, local fields, phonons or spin–orbit coupling", "program": "dft", "known_error": "In our tests on 54 crystals with direct gaps over 1.2 eV, it missed the refractive index measured below the gap by 3% on average, while Abbe numbers were about a quarter too high, and absorption near the edge was often only half the measured."}, "notes": ["The onsets share the error of HSE06's gap. In our tests on 150 semiconductors to which it gave 1 to 4 eV, HSE06 missed the measured gap by 0.3 eV on average, and was up to about 1 eV too narrow in ionic ones.", "The remaining notes are on the crystal's structure and ground state.", "The gap in r²SCAN is typically 20 to 30% too narrow, by our tests."], "caution": "Some of these results are doubtful; see the notes after them.", "values": {"refractive_index_at_long_wavelengths": 1.82, "electronic_permittivity": 3.29, "refractive_index_at_589_nm": 1.88, "refractive_index_at_589_nm_by_polarisation": {"along a": 1.88, "along b": 1.87, "along c": 1.88}, "birefringence_at_long_wavelengths": 0.007, "birefringence_at_589_nm": 0.007, "abbe_number": null, "onset_of_direct_absorption_at_1_per_μm_eV": 3.61, "onset_above_band_gap_eV": 1.15, "onset_of_direct_absorption_at_10_per_μm_eV": 4.4, "direct_absorption_at_589_nm_per_μm": 0, "efficiency_of_an_ideal_solar_cell_0.5_μm_thick_by_direct_absorption_percent": 3.8}, "structure": {"cell": {"a": 3.93, "b": 13.644, "c": 10.558}, "sites": [["Sr", "4c", 0, 0.0714, 0.25], ["Sr", "8f", 0, 0.3766, 0.061], ["H", "4a", 0, 0, 0], ["H", "8f", 0, 0.1945, 0.0727], ["H", "8f", 0, 0.4575, 0.634], ["F", "4c", 0, 0.885, 0.25]], "relaxed_in": "r²SCAN", "starting_structure": "a guess, made by putting other elements into a known structure and scaling its cell"}, "ground_state": {"method": "r²SCAN", "program": "dft", "energy_above_hull_meV_per_atom": 83, "magnetic_order": "none"}, "notes_on_the_results": {"notes": ["Every transition is moved up by 0.51 eV, which makes the least direct gap 2.47 eV, as in HSE06. That is also its band gap, to within 0.02 eV.", "The transition across r²SCAN's least direct gap, at Γ, is weak: its Kane energy 2|p|²/m is 0.20 eV, as a mean over polarisations (0.00 along a, 0.00 along b and 0.61 along c). The first transition at that point whose mean Kane energy is 1 eV or more lies 1.41 eV higher.", "Direct absorption that is under 1 per μm, but can still matter in a thick piece, begins at the least direct gap of 2.47 eV.", "Some polarisation reaches 1 per μm at 2.76 eV, but from 3.34 to 3.58 eV none does, and only at 4.00 eV do they all. By axis, it is first reached at 4.00 eV along a, 3.59 eV along b and 2.76 eV along c. In between, the strongest absorption falls back to 0.83 per μm, at 3.58 eV.", "Up to 9 eV, the mean ε₂, smoothed by 0.1 eV, has a peak of 4.2 at 6.7 eV.", "The mean index rises by 0.0561 from 656 to 486 nm, for an Abbe number of 15.6, which doesn't count, since the crystal absorbs at or near those wavelengths.", "Sunlight (AM1.5G) offers 6.7 mA/cm² above the band gap of 2.46 eV, of which a film 500 nm thick on a mirror, with no reflection at its front, absorbs 1.9. With only the radiative loss of a perfect absorber with that gap, a film's efficiency would be 3.8%.", "A weaker band lies below the main absorption, and the onset at 1 per μm may be either's.", "The remaining notes are on the crystal's structure and ground state.", "The crystal's relaxation moved far from the starting structure."]}, "run_times": {"this_property": ["HSE06 single point with band energies (18 atoms, 48 k-points, bands at 1 k-point): 16 s on 16 vCPUs (Intel Xeon).", "r²SCAN single point with independent-particle optics (18 atoms, 81 k-points, 131 bands, k·p interpolation between the k-points): 90 s on 4 vCPUs (Intel Xeon).", "r²SCAN single point with independent-particle optics (18 atoms, 81 k-points, 1 k-point for the optics, 57 empty bands): 30 s on 4 vCPUs (Intel Xeon).", "Together these used 12 vCPU-minutes."]}}